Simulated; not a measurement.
{"formula": "Cs3Cd2Br3Cl4", "space_group": "Immm", "property": "spin–orbit splittings at the band edges", "method": {"name": "r²SCAN with spin–orbit coupling", "program": "dft", "known_error": "In our tests on 11 semiconductors with no atom heavier than tellurium, r²SCAN's split-off energies were typically 5% under the measured ones (in Carrier and Wei, arXiv:cond-mat/0403409), while its gaps are usually too narrow, and its spin splittings have had only one test against measurement (Sakano et al., arXiv:1205.3005)."}, "notes": ["The bands, and so the gap, were made self-consistent with spin–orbit coupling, with no atom moved.", "The crystal has an inversion, which with time reversal keeps every level twofold, so no band's spins are split.", "Coordinates of k are in the reciprocal axes of the conventional cell.", "The remaining notes are on the crystal's structure and ground state.", "The gap of a halide in r²SCAN+rVV10 is typically 25 to 35% too narrow, by our tests."], "structure": {"cell": {"a": 5.252, "b": 5.459, "c": 27.812}, "sites": [["Cs", "2a", 0, 0, 0], ["Cs", "4i", 0, 0, 0.1835], ["Cd", "4i", 0, 0, 0.3991], ["Br", "2c", 0.5, 0.5, 0], ["Br", "4j", 0.5, 0, 0.0947], ["Cl", "4i", 0, 0, 0.3066], ["Cl", "4j", 0.5, 0, 0.4024]], "relaxed_in": "r²SCAN+rVV10", "starting_structure": "a calculated one from the Alexandria database"}, "values": {"r²SCAN_gap_without_the_coupling_eV": 2.53, "r²SCAN_gap_with_the_coupling_eV": 2.48, "valence_top_at": "zone-boundary point k = (0.5, 0.5, 0)", "conduction_bottom_at": "Γ", "valence_spin_splitting_meV": 0, "valence_spin_splitting_coefficient_α_eV_Å": 0, "conduction_spin_splitting_meV": 0, "conduction_spin_splitting_coefficient_α_eV_Å": 0}, "ground_state": {"method": "r²SCAN+rVV10", "program": "dft", "energy_above_hull_meV_per_atom": 24, "magnetic_order": "none"}, "notes_on_the_results": {"notes": ["Without the coupling, the valence edge at the zone-boundary point k = (0.5, 0.5, 0) has three levels within 126 meV. With it, the second pair of levels there lies 57 meV lower than the first, and the third 151 meV lower. The closest fit to one threefold level has a split-off energy of 86 meV. That doesn't count as a value, since without the coupling another level lies only 99 meV beyond them, and may be among those pairs.", "Without the coupling, the conduction edge isn't a threefold level that lies clear of the other bands, so it gets no split-off energy."]}, "run_times": {"this_property": ["r²SCAN single point, 2 runs (12 atoms): 11 s (25 k-points) and 20 s (100 k-points) on 4 vCPUs (Intel Xeon).", "r²SCAN single point with band energies (12 atoms, 25 k-points, bands at 47 k-points): 8 s on 16 vCPUs (Intel Xeon).", "r²SCAN single point with band energies (12 atoms, 25 k-points, bands at 25 k-points): 16 s on 4 vCPUs (Intel Xeon).", "r²SCAN+SOC single point with band energies (12 atoms, 25 k-points, with a search for the band edges over many further k-points): 10 s on 16 vCPUs (Intel Xeon).", "Together these used 7.9 vCPU-minutes."]}}